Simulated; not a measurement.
{"formula": "Sr3Zn2Si2", "space_group": "C2/m", "property": "plasma frequency and Fermi velocity", "method": {"name": "r²SCAN", "program": "The DFT code and BoltzTraP2 26.3.1", "known_error": "In our tests on 28 metals, its plasma frequencies missed the measured ones by 13% in the median and were mostly too high, most of all in the magnets Fe and FeSn, at 1.7 and 2.6 times the measured."}, "notes": ["BoltzTraP2 interpolated the bands from 2341 irreducible k-points. The sums over the Fermi surface are at 300 K, without spin–orbit coupling. The plasma frequency is Drude's, unscreened. All electrons are taken to have one mean free path λ, which isn't calculated. Correlations that make electrons heavier are left out."], "values": {"plasma_frequency_eV": 2.42, "rms_fermi_velocity_1e5_m_per_s": 3.35, "resistivity_times_mean_free_path_1e-16_ohm_m2": 31.3, "lowest_plasma_frequency_eV": 1.9, "highest_plasma_frequency_eV": 2.76, "resistivity_times_mean_free_path_along_best_axis_1e-16_ohm_m2": 22.9, "resistivity_times_mean_free_path_along_worst_axis_1e-16_ohm_m2": 47.4}, "structure": {"cell": {"a": 11.492, "b": 4.715, "c": 7.46, "beta": 111.75}, "sites": [["Sr", "2a", 0, 0, 0], ["Sr", "4i", 0.1738, 0, 0.6236], ["Zn", "4i", 0.3072, 0, 0.0766], ["Si", "4i", 0.4809, 0, 0.6544]], "relaxed_in": "r²SCAN", "starting_structure": "a calculated one from the Alexandria database"}, "ground_state": {"method": "r²SCAN", "program": "dft", "energy_above_hull_meV_per_atom": 84, "magnetic_order": "none"}, "notes_on_the_results": {"notes": ["The plasma frequency is 2.76 eV at 14° from c, 2.53 along b and 1.90 at 14° from the normal to the bc plane, with a root mean square of 2.42. On their own k-mesh, these sums have 0.54 states per eV and atom at the Fermi level.", "The resistivity times λ is 22.9 × 10⁻¹⁶ Ω m² at 19° from c, 32.0 along b and 47.4 at 19° from the normal to the bc plane, with a harmonic mean of 31.3."]}, "run_times": {"this_property": ["r²SCAN single point with band energies, 7 runs (7 atoms, 240 k-points): from 10 s (bands at 128 k-points) to 27 s (bands at 2,341 k-points) on 16 vCPUs (AMD EPYC), summing to 1.9 min.", "BoltzTraP2, band interpolation and Boltzmann transport, 4 runs (7 atoms, 4 bands): from 3 s (128 irreducible k-points) to 34 s (2,341 irreducible k-points) on 4 vCPUs (AMD EPYC), summing to 46 s.", "Together these used 33 vCPU-minutes."]}}